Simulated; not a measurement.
{"formula": "CoSb2", "space_group": "Pnnm", "property": "Mössbauer parameters", "of": {"nucleus": "121Sb"}, "method": {"name": "r²SCAN", "program": "dft", "known_error": "In our tests its isomer shifts missed 16 measured ones by 0.5 mm/s on average, and its quadrupole couplings missed 83 measured ones of various elements, three of them Sb's, by 10% in the median."}, "notes": ["The parameters are for atoms at rest. The coupling is eQVzz, for a tabulated quadrupole moment Q of −543 mb (Stone, IAEA, INDC(NDS)-0833, 2021).", "The isomer shift is against InSb, from the density at the nucleus by a straight line that is fitted to measured shifts. In our tests that line put InSb itself at +0.47 mm/s, and not at zero. How well it ranks similar crystals hasn't been tested.", "Spin–orbit coupling is left out, which can move the gradients at and beside Sb. In our tests it moved some heavy elements' by next to nothing, and Bi's in Bi₂Se₃ by over half.", "The remaining notes are on the crystal's structure and ground state.", "A real form can lie above another if it is made at high pressure or temperature. DFT can also misrank two forms, as r²SCAN puts rutile above anatase, and hcp Co above bcc.", "r²SCAN puts the magnetic metals Cr, Fe and Co too low in energy beside many of their compounds, so one that has been made can seem unstable, most of all where that element is among its competing phases."], "caution": "The crystal's structure or ground state is in some doubt; see the notes after the results.", "structure": {"cell": {"a": 5.576, "b": 6.386, "c": 3.39}, "sites": [["Co", "2a", 0, 0, 0], ["Sb", "4g", 0.2005, 0.3581, 0]], "relaxed_in": "r²SCAN", "starting_structure": "a calculated one from the Materials Project"}, "values": {"sites": {"Sb": {"isomer_shift_mm_per_s": -0.36, "quadrupole_coupling_mm_per_s": 8.77, "Vzz_1e21_V_per_m2": -20.0, "asymmetry": 0.33, "Vzz_axis": "at 14° to its shortest bond (to Co)"}}}, "ground_state": {"method": "r²SCAN", "program": "dft", "energy_above_hull_meV_per_atom": 46, "magnetic_order": "none"}, "notes_on_the_results": {"notes": ["By Löwdin's projections, Sb's valence shell holds 1.71 s and 3.34 p electrons, of which the p orbital along the axis of Vzz holds 1.24 electrons, and the two across it 1.05 each on average. These counts move charge from anions to cations, so they compare only between sites with like neighbours, and to about 0.03 electron. So small an imbalance says little about the gradient. In a few test crystals an s electron was worth about −19 mm/s of shift, and a p electron +1.", "The remaining notes are on the crystal's structure and ground state.", "Another structure of this formula, one from the Materials Project in space group P2_1/c, lies 10 meV per atom below the crystal."]}, "run_times": {"this_property": ["r²SCAN single point with electric field gradients (6 atoms, 3,060 k-points): 13 s on 16 vCPUs (AMD EPYC).", "r²SCAN single point with electric field gradients (6 atoms, 1,456 k-points): 29 s on 4 vCPUs (AMD EPYC).", "r²SCAN single point (6 atoms, 756 k-points): 18 s on 4 vCPUs (AMD EPYC).", "Together these used 6.6 vCPU-minutes."]}}